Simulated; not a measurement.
{"formula": "In2MoO4(TeO3)2", "space_group": "P2_1/c", "property": "point defect", "of": {"defect": "Sn on In's site", "site": ["In", "4e", 0.1811, 0.7408, 0.1252]}, "method": {"name": "r²SCAN+rVV10 supercell at one k-point, searched from several starting structures in PBEsol, corrected for its size, and set against HSE06's band edges", "program": "VASP 6.6.1, with our DFT code for the band edges and the permittivity, and pydefect 0.10.1 for the correction", "known_error": "Twenty donors' levels were 0.15 eV from measured ones on average, but the seven deeper than 0.1 eV were 0.4 off and the worst 1.4; formation energies were 0.5 eV off for Schottky and Frenkel pairs, nearly all in halides, and a like calculation of neutral oxygen vacancies was 0.8 eV off."}, "notes": ["Only the nearest neighbours are listed, so longer bonds may be left out. In such a compound of Mo, HSE06's gap may be too wide as well as too narrow, and the levels' depths err with it. The edges' error also passes into the formation energies of charged states, and of those with a shallow or localised carrier.", "The remaining notes are on the crystal's structure and ground state.", "In a wide-gap oxide of Ti, V, Nb, Ta, Mo or W, the gap in r²SCAN+rVV10 is typically 0 to 15% below the measured edge of absorption, by our tests."], "caution": "Some of these results are doubtful; see the notes after them.", "structure": {"cell": {"a": 11.97, "b": 5.342, "c": 16.881, "beta": 131.83}, "sites": [["In", "4e", 0.0312, 0.2079, 0.1863], ["In", "4e", 0.1811, 0.7408, 0.1252], ["Mo", "4e", 0.3304, 0.7303, 0.3924], ["Te", "4e", 0.1879, 0.1945, 0.4657], ["Te", "4e", 0.3923, 0.2346, 0.7649], ["O", "4e", 0.0163, 0.1044, 0.9153], ["O", "4e", 0.0824, 0.0486, 0.3256], ["O", "4e", 0.1023, 0.5926, 0.9791], ["O", "4e", 0.189, 0.5306, 0.3732], ["O", "4e", 0.2067, 0.0759, 0.7186], ["O", "4e", 0.2549, 0.5686, 0.779], ["O", "4e", 0.2757, 0.0848, 0.134], ["O", "4e", 0.393, 0.5825, 0.9989], ["O", "4e", 0.3973, 0.5571, 0.2021], ["O", "4e", 0.48, 0.5783, 0.418]], "relaxed_in": "r²SCAN+rVV10", "starting_structure": "a measured one from the Crystallography Open Database"}, "values": {"host_band_gap_eV": 3.92, "stable_charges": [1, 0, -1], "transition_levels": [{"charges": "+1/0", "above_valence_band_eV": 2.94, "below_conduction_band_eV": 0.98, "kind": "electron localised at the defect"}, {"charges": "0/-1", "above_valence_band_eV": null, "below_conduction_band_eV": null}], "formation_energy_with_fermi_level_at_valence_band_top_eV": {"+1": -1.78, "0": 1.16, "-1": 4.88}, "formation_energy_with_fermi_level_in_mid_gap_eV": 0.18, "growth_for_these_energies": {"favours_the_defect": "most", "chemical_potentials_from_elements_at_0_K_eV": {"Sn": -2.45, "In": -2.44}, "in_equilibrium_with": ["elemental Te", "solid SnO₂ from the Materials Project", "solid Mo₅O₁₃(TeO₃)", "solid SnTe₃O₈ from the Materials Project"]}, "unpaired_electrons": {"+1": 0, "0": 1, "-1": 0}, "capture_of_a_carrier": {"charge_before": 0, "captures": "hole", "zero_phonon_line_eV": 2.94, "relaxation_energy_eV": 0.96, "mean_phonon_energy_meV": 63, "huang_rhys_factor": null, "classical_barrier_to_nonradiative_capture_eV": 1.03, "emission_peak_if_radiative_eV": 1.98, "emission_width_at_300_K_eV": 0.63}}, "ground_state": {"method": "r²SCAN+rVV10", "program": "our DFT code", "energy_above_hull_meV_per_atom": 0, "magnetic_order": "none"}, "notes_on_the_results": {"notes": ["Charges from +1 to −1 were calculated, in a supercell of 120 atoms whose images lie 10.7 Å apart. There, at one mean-value k-point, away from Γ, VASP relaxed ten defect structures with PBEsol, and then, with r²SCAN+rVV10, the best at each charge that the defect held. A relaxation stops, often at its first step in the second functional, once it is predicted to gain under 4 meV more in the first or 8 meV in the second, and that gain is counted. One that runs out of steps may have up to 50 meV left. The size correction (after Kumagai and Oba) uses a static permittivity of 11.9 to 19.5 by axis. Of two sites it is on the one that is lowest at a charge of +1, by 0.28 eV in PBEsol. Its other charges were started only there, and on another site its levels may differ.", "Aligned by the mean electrostatic potential, HSE06's valence-band top lies 0.54 eV below r²SCAN+rVV10's, and its conduction-band bottom 0.32 eV above r²SCAN+rVV10's, whose gap is 3.06 eV with the supercell's settings. These values leave out spin–orbit coupling, which hardly changes the ground state's gap. Unless it is said below, a deep level stays put while those edges move, so its depth changes by that edge's shift.", "At the level (+1/0) the electron is localised on a single Mo (one with 4 O neighbours). Its energy is taken from the orbital that it fills, in the distorted cell with that orbital empty, since r²SCAN would spread it out, and moves with the conduction-band bottom from r²SCAN to HSE06. The level (0/−1) isn't settled, since if the localised electron comes out too deep, it comes out too near the conduction band. The crossing (+1/−1) doesn't depend on that, and lies 3.33 eV above the valence-band top.", "At a charge of +1, it has 6 O at 2.03 to 2.21 Å, where In had 6 O at 2.11 to 2.34 Å. At a charge of −1, it has 6 O at 2.28 to 2.50 Å, where In had 6 O at 2.11 to 2.34 Å. At a charge of 0 the defect has the localised electron. 66% of its orbital is on one Mo. The Mo's 4 bonds to O, of 1.73 to 1.85 Å, lengthen by between 0.05 and 0.11 Å. The Mo moves 0.23 Å relative to those neighbours.", "At a charge of 0 the defect can capture a hole from the valence-band top, which frees 2.94 eV. The atoms then move, by 4.6 amu^½ Å in mass-weighted distance, and give 0.96 eV to phonons, so the emission peaks at 1.98 eV. Of that relaxation, 0.21 eV is the correction for the cell's size, mostly for the ions' polarisation beyond it. The motion and its forces are only those within the cell. By the forces that set off that motion, the phonons' mean energy is 63 meV, and so the Huang–Rhys factor is 15. That makes the band 0.58 eV wide at half its height in the cold, and 0.63 eV at 300 K. The two states' parabolas cross 1.0 eV up, which is the classical barrier to capture without light. Any error in HSE06's gap passes into these energies. Stiff modes rule the phonons' mean energy, and far softer ones the atoms' motion, so that Huang–Rhys factor can't be trusted. The hole is taken from its band's edge, though by this method it first traps itself in this crystal, by 0.56 eV, which would lower the zero-phonon line by as much. In our tests in GaN, this method's emission peaks were 0.15 to 0.9 eV too low.", "By this method an electron also traps itself in the perfect crystal, by 0.64 eV, so no more than the rest of its depth binds it to the defect.", "These numbers aren't settled, and are only for information. Counted from the valence-band top, the runs put the level (0/−1) at 3.73 eV.", "O₂ is taken as no richer than at 1000 K and 1 bar, and all else is at 0 K. With the Fermi level less than 1.78 eV above the valence-band top its energy is below zero, so it would form until it had pushed the Fermi level back."]}, "run_times": {"this_property": ["Our DFT code, r²SCAN single point, 2 runs (60 atoms): 42 s (60 k-points) and 2.1 min (12 k-points) on 16 vCPUs (Intel Xeon).", "Our DFT code, r²SCAN single point with band energies, 4 runs (60 atoms): from 67 s (12 k-points, bands at 37 k-points) to 91 s (12 k-points, bands at 20 k-points) on 16 vCPUs (Intel Xeon), summing to 5.1 min.", "Our DFT code, HSE06 single point with band energies (60 atoms, 8 k-points, bands at 1 k-point): 3.9 min on 32 vCPUs (Intel Xeon).", "Our DFT code, r²SCAN DFPT Γ-point phonons, permittivity and Born charges with their ground state (60 atoms, 12 k-points, 144-point k-mesh for the field's response in a reduced basis): 2.1 h on 32 vCPUs (Intel Xeon).", "pydefect, finite-size charge corrections, 15 runs: 2 to 5 s each on 4 vCPUs (Intel Xeon), summing to 49 s.", "Its runs, timed or not, include those on the perfect crystal, and any on an element, but not those behind its hull of competing phases."]}}